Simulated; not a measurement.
{"formula": "Rb2Ir3NbO12", "space_group": "C2", "property": "electric field gradients and quadrupole couplings", "method": {"name": "r²SCAN", "program": "dft", "known_error": "These runs use the DFT code's usual PAW data, as the ground state did."}, "notes": ["The gradients are for atoms at rest. Vzz is the tensor's principal value of largest size. A coupling is the size of eQVzz/h, for the isotope's tabulated quadrupole moment Q (Stone, IAEA, INDC(NDS)-0833, 2021). A site's number counts its element's sites in the structure's order.", "Spin–orbit coupling is left out, which can move the gradients at and beside Ir. In our tests it moved some heavy elements' by next to nothing, and Bi's in Bi₂Se₃ by over half.", "The gradients are those of the magnetic state, whose order, uneven filling of the orbitals or slight distortion can give a site a gradient or an asymmetry that the structure's symmetry forbids. Where it makes a site's atoms differ, the largest is given. An NQR line leaves out the hyperfine field of that order, which would split it.", "The gradient at Ir depends on how its open d shell is filled, which spin–orbit coupling, left out here, can change. In our tests on four salts of Fe with nearly degenerate d orbitals, the splittings were mostly 1.6 to 3 times too large.", "The remaining notes are on the crystal's structure and ground state.", "Without a U, r²SCAN can turn an insulating oxide or halide with moments into a metal.", "The magnetic orders were compared without spin–orbit coupling, which is strong on Ir, and can change which is lowest.", "r²SCAN can give a metal moments that are too large, or that the real one lacks, and can choose the wrong order."], "values": {"sites": {"Rb": {"Vzz_1e21_V_per_m2": 0.64, "asymmetry": 0.24, "isotope": "87Rb", "quadrupole_coupling_size_MHz": 2.07, "highest_NQR_line_MHz": 1.05}, "Ir1": {"Vzz_1e21_V_per_m2": 9.29, "asymmetry": 0.64, "Vzz_axis": "at 71° to its shortest bond (to O)", "isotope": "191Ir", "quadrupole_coupling_size_MHz": 183, "highest_NQR_line_MHz": 97.8}, "Ir2": {"Vzz_1e21_V_per_m2": 8.96, "asymmetry": 0.51, "Vzz_axis": "at 23° to its shortest bond (to O)", "isotope": "191Ir", "quadrupole_coupling_size_MHz": 177, "highest_NQR_line_MHz": 92.2}, "Nb": {"Vzz_1e21_V_per_m2": -4.12, "asymmetry": 0.43, "isotope": "93Nb", "quadrupole_coupling_size_MHz": 31.9, "highest_NQR_line_MHz": 5.23}, "O1": {"Vzz_1e21_V_per_m2": 7.18, "asymmetry": 0.37, "isotope": "17O", "quadrupole_coupling_size_MHz": 4.44, "highest_NQR_line_MHz": 1.3}, "O2": {"Vzz_1e21_V_per_m2": 9.33, "asymmetry": 0.28, "isotope": "17O", "quadrupole_coupling_size_MHz": 5.77, "highest_NQR_line_MHz": 1.71}, "O3": {"Vzz_1e21_V_per_m2": 7.52, "asymmetry": 0.37, "isotope": "17O", "quadrupole_coupling_size_MHz": 4.66, "highest_NQR_line_MHz": 1.36}, "O4": {"Vzz_1e21_V_per_m2": 9.88, "asymmetry": 0.14, "isotope": "17O", "quadrupole_coupling_size_MHz": 6.11, "highest_NQR_line_MHz": 1.83}, "O5": {"Vzz_1e21_V_per_m2": 6.54, "asymmetry": 0.06, "isotope": "17O", "quadrupole_coupling_size_MHz": 4.05, "highest_NQR_line_MHz": 1.21}, "O6": {"Vzz_1e21_V_per_m2": 9.56, "asymmetry": 0.14, "isotope": "17O", "quadrupole_coupling_size_MHz": 5.92, "highest_NQR_line_MHz": 1.77}}}, "structure": {"cell": {"a": 12.383, "b": 7.148, "c": 7.262, "beta": 124.23}, "sites": [["Rb", "4c", 0.12, 0, 0.3614], ["Ir", "2a", 0, 0.4806, 0], ["Ir", "4c", 0.2451, 0.2301, 0.9858], ["Nb", "2b", 0, 0.5034, 0.5], ["O", "4c", 0.0654, 0.4711, 0.3097], ["O", "4c", 0.1206, 0.6753, 0.0588], ["O", "4c", 0.1235, 0.2791, 0.6846], ["O", "4c", 0.1236, 0.2863, 0.0619], ["O", "4c", 0.1294, 0.6761, 0.6922], ["O", "4c", 0.185, 0.978, 0.9493]], "relaxed_in": "r²SCAN", "starting_structure": "a calculated one from the Alexandria database"}, "ground_state": {"method": "r²SCAN", "program": "dft", "energy_above_hull_meV_per_atom": 22, "magnetic_order": "antiferromagnetic"}, "notes_on_the_results": {"notes": ["By Löwdin's projections in the DFT code, Ir1's d orbitals hold 6.62 electrons, and dxy + dx²−y² − (dxz + dyz)/2 − dz² is +0.15, with z along the axis of Vzz; Ir2's d orbitals hold 6.60 electrons, and dxy + dx²−y² − (dxz + dyz)/2 − dz² is +0.10, with z along the axis of Vzz. These counts move charge from anions to cations, so they compare only between sites with like neighbours, and to about 0.03 electron. A positive imbalance makes Vzz more positive, but uneven p orbitals, which aren't counted, often outweigh it.", "The gradient at Ir1 and Ir2 is less sure than the known error says.", "At Rb, Nb, O1, O2, O3, O4, O5 and O6, a coarser mesh of k-points may change the gradient by up to a quarter, or by 0.04 × 10²¹ V/m² where it is small.", "The remaining notes are on the crystal's structure and ground state.", "The crystal's relaxation began in space group R-3m with 18 atoms in the primitive cell, and didn't keep that symmetry.", "Against the structure on which the magnetic orders were first compared, the lowest one's relaxation shifts atoms by up to 0.15 Å.", "Spin–orbit coupling takes the ground state's density of states at the Fermi level from 0.23 to 0.30 per eV per atom."]}, "run_times": {"this_property": ["r²SCAN single point with electric field gradients (36 atoms, 196 k-points, spin-polarised): 4.5 min on 16 vCPUs (Intel Xeon).", "r²SCAN single point with electric field gradients on a coarser k-mesh as a check (36 atoms, 96 k-points, spin-polarised): 1.9 min on 16 vCPUs (Intel Xeon).", "r²SCAN single point (36 atoms, 256 k-points, spin-polarised): 2.0 min on 16 vCPUs (AMD EPYC).", "Together these used 2.2 vCPU-hours."]}}